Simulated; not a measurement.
{"formula": "LaTbOs2P2O2", "space_group": "P4mm", "property": "band gap", "method": {"name": "HSE06, without phonons or spin–orbit coupling", "program": "our DFT code", "known_error": "In our tests HSE06 closed several narrow gaps, of up to 0.3 eV, and an optical one of 0.75 eV. A zero can also be false where the real crystal has a lower symmetry."}, "notes": ["The calculation keeps the crystal's symmetry, so it could miss a gap that needs orbitals or charges to order, or atoms to pair.", "The remaining notes are on the crystal's structure and ground state.", "Tb is calculated as trivalent, with its 4f electrons held in the core, so their moment and levels are left out. Its PAW file is pslibrary's, regenerated with an added f projector that was set by agreement with VASP.", "The ground state's values with spin–orbit coupling are our DFT code's without it, plus the changes that VASP finds in r²SCAN, since our DFT code can't add it with our PAW files that hold 4f electrons in the core."], "values": {"band_gap_eV": 0.0}, "structure": {"cell": {"a": 4.017, "c": 8.234}, "sites": [["La", "1a", 0, 0, 0], ["Tb", "1b", 0.5, 0.5, 0.28], ["Os", "2c", 0.5, 0, 0.6331], ["P", "1a", 0, 0, 0.49], ["P", "1b", 0.5, 0.5, 0.7798], ["O", "2c", 0.5, 0, 0.1528]], "relaxed_in": "r²SCAN", "starting_structure": "a calculated one from the Open Quantum Materials Database"}, "ground_state": {"method": "r²SCAN", "program": "our DFT code", "energy_above_hull_meV_per_atom": 4, "band_gap_eV": 0.0, "band_gap_with_spin_orbit_eV": 0.0, "magnetic_order_without_4f_moments": "none"}, "run_times": {"this_property": ["Our DFT code, HSE06 single point with band energies (8 atoms, 128 k-points, bands at 1 k-point): 57 s on 16 vCPUs (Intel Xeon).", "Our DFT code, HSE06 single point (8 atoms, 128 k-points): 47 s on 16 vCPUs (Intel Xeon).", "Together these used 28 vCPU-minutes."]}}